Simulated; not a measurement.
{"formula": "TlCuPO4", "space_group": "C2/c", "property": "magnetic ground state among collinear orders", "method": {"name": "r²SCAN", "program": "dft", "known_error": "On insulators without a U in our tests, it told rightly whether a magnet has a net moment or is an antiferromagnet in 124 of 135, missed measured ordered moments by 0.4 μB on average, and gave an order to 9 of 22 that really have none. Its competing phases and elements may have used one too. Put on one zero, their energies agreed within 0.13 meV per atom in nine of ten, but about one magnetic run in fifty ended in another state."}, "notes": ["The moments are spins alone, and a site's is that within a sphere whose radius is about 0.4 of its atom's shortest bond.", "A label such as O1 counts that element's sites, in the structure's order.", "The values with spin–orbit coupling rest on a further run, with no atom moved and the spins started along c. All the others leave it out."], "caution": "Some of these results are doubtful; see the notes after them.", "structure": {"cell": {"a": 6.737, "b": 6.938, "c": 17.953, "beta": 93.55}, "sites": [["Tl", "8f", 0.0076, 0.2056, 0.4378], ["Cu", "8f", 0.2484, 0.0755, 0.7494], ["P", "8f", 0.0299, 0.3259, 0.8538], ["O", "8f", 0.0937, 0.1409, 0.6602], ["O", "8f", 0.0944, 0.4888, 0.1616], ["O", "8f", 0.1252, 0.3314, 0.9322], ["O", "8f", 0.1965, 0.3252, 0.7948]], "relaxed_in": "r²SCAN", "starting_structure": "a calculated one from the Materials Project"}, "values": {"magnetic_order": "antiferromagnetic", "kind_of_order_is_decided_in_this_method": true, "net_moment_μB_per_formula_unit": 0.0, "site_moments_μB": {"Cu": [0.66, -0.66], "O1": [0.06, -0.06], "O2": [0.06, -0.06]}, "with_spin_orbit": {"sizes_of_spin_moments_μB": {"Cu": 0.66}}, "without_it_on_the_same_k_points": {"sizes_of_spin_moments_μB": {"Cu": 0.66}}, "list_of_orders": [{"order": "the ground state's order (spins opposed in all of the Cu–Cu pairs at 3.37 Å, all at 3.45 Å and none at 9.06 Å)", "energy_meV_per_magnetic_atom": -30}, {"order": "spins opposed in all of the Cu–Cu pairs at 3.37 Å, all at 3.45 Å and all at 9.06 Å", "energy_meV_per_magnetic_atom": -30}, {"order": "spins opposed in all of the Cu–Cu pairs at 3.37 Å, all at 3.45 Å and half at 9.06 Å", "energy_meV_per_magnetic_atom": -30}, {"order": "spins opposed in none of the Cu–Cu pairs at 3.37 Å, all at 3.45 Å and all at 9.06 Å", "energy_meV_per_magnetic_atom": -28}, {"order": "parallel spins", "energy_meV_per_magnetic_atom": 0}]}, "ground_state": {"method": "r²SCAN", "program": "dft", "energy_above_hull_meV_per_atom": 0}, "notes_on_the_results": {"notes": ["By their coarse meshes of k-points, the list's energies can be several meV off.", "Spins are opposed in all of the Cu–Cu pairs at 3.35 Å and in all at 3.39 Å.", "This is the lowest state found from 16 collinear starts. The list's distances and energies, per Cu, are from rougher runs with fewer k-points, on the structure relaxed from parallel spins. With the two compared states relaxed and with the full k-points, this state lies 31 meV per Cu below parallel spins. The list leaves out further states, from −28 up.", "Without a U, the gap in r²SCAN of a compound with moments on an open d shell can be several times too narrow."]}}